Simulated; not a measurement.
{"formula": "Ba2ScTcO6", "space_group": "C2/m", "property": "relaxed structure and formation energy", "method": {"name": "r²SCAN", "program": "dft", "known_error": "On oxides and halides in our tests, it missed measured formation enthalpies by 0.07 eV per atom and volumes by 1% on average. Its competing phases and elements may have used any of our builds. Put on one zero, their energies agreed within 0.13 meV per atom in nine of ten, but about one magnetic run in fifty ended in another state."}, "notes": ["A learned potential took the relaxation's first steps, and DFT finished it. No distortion of lower symmetry was looked for, except any that an order of spins or orbitals brings, so the crystal may be unstable against one.", "The hull is built from a list of measured and predicted phases of these elements, in the same method. Most of those were relaxed by a learned potential and then loosely by DFT, which in a few left the potential's cell as it was.", "In our tests the cohesive energies of 22 transition metals missed by 0.4 eV per atom on average, and a compound carries its elements' errors in proportion.", "The density takes Tc's mass number as 98.", "A label such as Ba1 counts that element's sites, in the structure's order.", "The formation energy is relative to bcc Ba, hcp Sc (ferromagnetic in r²SCAN, unlike the real metal; the moments lower that metal by about 40 meV per Sc atom), hcp Tc and O₂ molecules.", "Our list of phases has no other structure of this formula, so none was compared.", "Technetium has no stable isotope, so this crystal is radioactive.", "Without a U, r²SCAN can turn an insulating oxide or halide with moments into a metal.", "r²SCAN can give a metal moments that are too large, or that the real one lacks, and can choose the wrong order."], "caution": "Some of these results are doubtful; see the notes after them.", "values": {"formation_energy_eV_per_atom": -2.858, "energy_above_hull_meV_per_atom": 20, "cohesive_energy_eV_per_atom": 6.0, "band_gap_eV": 0.0, "states_at_fermi_level_per_eV_per_atom": 0.17, "unenhanced_sommerfeld_coefficient_mJ_per_K2_per_mol_of_atoms": 0.41, "density_g_per_cm3": 5.96, "volume_Å3_per_atom": 14.3, "magnetic_order": "antiferromagnetic", "kind_of_order_is_decided_in_this_method": false, "net_moment_μB_per_formula_unit": 0.0, "dimensions_of_bonding": 3, "is_polar": false, "nearest_neighbours_Å": {"Tc–O": 1.91, "Sc–O": 1.98, "Ba–O": 2.87}, "neighbours": {"Ba1 and Ba2": "12 O at 2.87 to 3.18 Å", "Sc": "6 O at 1.98 to 2.25 Å [ScO₆ octahedron, uneven bonds, angles 75 to 100°]", "Tc1": "6 O (4 at 1.97 and 2 at 2.00 Å) [TcO₆ octahedron]", "Tc2": "6 O (2 at 1.91 and 4 at 1.95 Å) [TcO₆ octahedron, angles 87 to 93°]", "O1, O3 and O4": "1 Sc at 1.98 to 2.19 Å, 1 Tc at 1.95 to 2.00 Å (Sc–O–Tc 83 to 180°) and 4 Ba at 2.87 to 3.18 Å", "O2": "1 Tc at 1.91 Å, 1 Sc at 2.25 Å (Tc–O–Sc 82°) and 4 Ba (1 at 2.88, 1 at 2.92 and 2 at 2.93 Å)"}, "shortest_distances_of_other_pairs_Å": {"Sc–Tc": 2.74, "Ba–Sc": 3.43, "Ba–Tc": 3.54}, "lowest_mixture_of_other_formulas": [{"formula": "Ba3ScTc2O9", "space_group": "P-3m1", "share_of_atoms": 0.562, "formation_energy_eV_per_atom": -2.758, "structure_is_from": "Alexandria"}, {"formula": "Ba11Tc4O24", "space_group": "I4_1/a", "share_of_atoms": 0.244, "formation_energy_eV_per_atom": -2.513, "structure_is_by_analogy": true}, {"formula": "BaSc2O4", "space_group": "C2/c", "share_of_atoms": 0.131, "formation_energy_eV_per_atom": -3.602, "structure_is_from": "the Materials Project"}, {"formula": "Sc2O3", "space_group": "Ia-3", "share_of_atoms": 0.062, "formation_energy_eV_per_atom": -3.857, "structure_is_from": "the Materials Project"}], "energy_above_that_mixture_meV_per_atom": 20}, "structure": {"cell": {"a": 10.145, "b": 5.848, "c": 10.19, "beta": 108.88}, "sites": [["Ba", "4i", 0.1291, 0, 0.387], ["Ba", "4i", 0.2822, 0, 0.8527], ["Sc", "4i", 0.405, 0, 0.2158], ["Tc", "2a", 0, 0, 0], ["Tc", "2d", 0, 0.5, 0.5], ["O", "4i", 0.2038, 0, 0.1082], ["O", "4i", 0.3855, 0, 0.6168], ["O", "8j", 0.0318, 0.2389, 0.8774], ["O", "8j", 0.1176, 0.2708, 0.6228]], "relaxed_in": "r²SCAN", "before_relaxation": {"source": "a calculated one from the Alexandria database", "space_group": "R-3m", "cell": {"a": 5.915, "c": 29.216}, "sites": [["Ba", "6c", 0, 0, 0.1302], ["Ba", "6c", 0, 0, 0.2832], ["Sc", "6c", 0, 0, 0.4058], ["Tc", "3a", 0, 0, 0], ["Tc", "3b", 0, 0, 0.5], ["O", "18h", 0.154, 0.846, 0.4588], ["O", "18h", 0.1594, 0.8406, 0.0389]]}}, "notes_on_the_results": {"notes": ["The states at the Fermi level are averaged over about 0.1 eV. Its bands overlap so little that this average may be what gives it most of them, so they and the Sommerfeld coefficient are only rough.", "The crystal's relaxation began in space group R-3m with 20 atoms in the primitive cell, and didn't keep that symmetry.", "Through its 12 O, Ba1 shares faces with 7 Ba, 3 Sc and 4 Tc, and corners with 9 Ba and 3 Sc. Through its 12 O, Ba2 shares faces with 7 Ba, 4 Sc and 3 Tc, and corners with 9 Ba and 3 Tc. Through its 6 O, Sc shares faces with 7 Ba and 1 Tc, and corners with 3 Ba and 3 Tc. Through its 6 O, Tc1 shares faces with 8 Ba, and corners with 6 Sc. Through its 6 O, Tc2 shares faces with 6 Ba and 2 Sc, and corners with 6 Ba.", "The magnetic order is undecided, since the lowest states are too close to rank with confidence.", "Against the structure on which the magnetic orders were first compared, the lowest one's relaxation shifts atoms by up to 0.12 Å.", "Any gap is under 0.05 eV, as the valence and conduction bands touch or nearly do."]}, "run_times": {"relaxation_and_ground_state": ["The learned potential PET-MAD, first guess at the structure, which DFT may not use (20 atoms): 17 s on 4 vCPUs (Intel Xeon).", "r²SCAN single point, 3 runs (20 atoms): from 13 s (108 k-points, light settings) to 21 s (32 k-points, spin-polarised) on 4 vCPUs (Intel Xeon), summing to 49 s.", "r²SCAN single point, 15 runs (spin-polarised): from 7 s (20 atoms, 108 k-points, light settings) to 3.6 min (40 atoms, 196 k-points) on 16 vCPUs (Intel Xeon), summing to 16 min.", "r²SCAN relaxation, 4 runs (spin-polarised): from 34 s (20 atoms, 196 k-points, 7 steps) to 4.1 min (40 atoms, 80 k-points, 16 steps) on 16 vCPUs (Intel Xeon), summing to 10 min.", "r²SCAN single point with band energies, 3 runs (40 atoms, 196 k-points, spin-polarised): from 1.9 min (bands at 30 k-points) to 2.7 min (bands at 138 k-points) on 16 vCPUs (Intel Xeon), summing to 6.7 min.", "Together these used 8.9 vCPU-hours."]}}